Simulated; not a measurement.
{"material": "amorphous Ga₄₆Sn₃₉Mg₁₅ oxide", "family": "amorphous oxide semiconductors", "design": {"base": "Ga", "second": "Mg", "second_percent": 15, "third": "Sn", "third_percent": 39, "fourth": null, "fourth_percent": 0}, "nominal_atomic_percent": {"Ga": 17.56, "Mg": 5.73, "O": 61.83, "Sn": 14.89}, "method": "The learned potential PET-MAD-S 1.6 cooled 6 melts of about 101 atoms (starting temperature 3400 to 3800 K) at 75 to 84 K/ps, with its pressure corrected to DFT's, to 45% of their starting temperature, and then to 300 K in a few ps. r²SCAN+rVV10 then relaxed each glass's atoms and volume at 0 K. Springs kept the hot anions from pairing. So fast a quench leaves more disorder than a real glass has, and the composition may really crystallise or unmix. VASP then calculated the cells in r²SCAN+rVV10 at one k-point, without spin. A cell counts as relaxed if no force is over 0.15 eV/Å. A learned potential proposes how the ions follow a strain or a field, and directions in which it slides are pinned. That can leave one cell's modulus a fifth too high. The moduli are Voigt's averages, an upper bound. Neighbours are counted within 1.32 times the cation's usual distance to its three nearest anions, and their means are over the cations. The mean bond length averages each kind of bond's median. The formation energy is from the elements' crystals and molecules, whose runs had their own cutoff and k-meshes, with no correction. The electrons' responses are plain r²SCAN's. The spectrum is of independent electrons on a finer mesh, with the empty bands raised by HSE06's shift. Tauc's line is fitted where α is 30,000 to 200,000 per cm, and no gap is given where it ends well below the cells' lowest transitions. The index is at 633 nm, from ε∞ in a finite field, with that spectrum's dispersion.", "check_against_measurements": {"summary": "Against measurements on dense films and bulk glasses of oxides and oxynitrides, this method's mean error, and its root-mean-square error in a change, were: density 1% low and 5% (45 cases); Young's modulus 18% low and 21% (29 cases); index 1% high and 3% (34 cases); dielectric constant κ 3% low and 37% (76 cases); Tauc gap 13% low and 23% (31 cases, and 1 with no value). Over amorphous materials of all sorts, they were 1% high and 2% for 50 bond lengths, and 1% high and 13% for 53 coordination numbers. No formation energy or thermal conductivity was compared.", "properties": {"density": {"bar": "met", "least_change_taken_as_resolved": "12%"}, "Young's modulus": {"bar": "missed, with an error in a change of 21% (23% among films), against a bar of 11% and 64% for predicting no change", "least_change_taken_as_resolved": "26%"}, "refractive index": {"bar": "missed, with an error in a change of 4.1% among films, against a bar of 3.5% and 19% for predicting no change", "least_change_taken_as_resolved": "7%"}, "dielectric constant κ": {"bar": "missed, with an error in a change of 37% (45% among films), against a bar of 15% and 90% for predicting no change", "least_change_taken_as_resolved": "57%"}, "mean bond length": {"bar": "missed, with an error in a change of 2.7% among films, against a bar of 2% and 22% for predicting no change", "least_change_taken_as_resolved": "4%"}, "mean coordination number": {"bar": "missed, with an error in a change of 13% (15% among films), against a bar of 10% and 69% for predicting no change", "least_change_taken_as_resolved": "17%"}}}, "density_g_per_cm3": {"mean": 5.609, "standard_error": 0.033, "cells": 6}, "youngs_modulus_gpa": {"mean": 122.952, "standard_error": 3.369, "cells": 6}, "refractive_index": {"mean": 1.945, "standard_error": 0.006, "cells": 4}, "static_dielectric_constant": {"mean": 12.086, "standard_error": 0.375, "cells": 4}, "mean_coordination": {"mean": 5.165, "standard_error": 0.039, "cells": 6}, "mean_bond_length_angstrom": {"mean": 1.989, "standard_error": 0.004, "cells": 6}, "formation_energy_ev_per_atom": {"mean": -2.0, "standard_error": 0.007, "cells": 6}, "reuss_lower_bound_on_youngs_modulus_gpa": 113.04, "neighbours": {"Ga": {"O": {"number": 4.689, "median_distance_angstrom": 1.9}}, "Mg": {"O": {"number": 5.114, "median_distance_angstrom": 2.048}}, "O": {"Ga": {"number": 1.329, "median_distance_angstrom": 1.9}, "Mg": {"number": 0.479, "median_distance_angstrom": 2.048}, "Sn": {"number": 1.382, "median_distance_angstrom": 2.055}}, "Sn": {"O": {"number": 5.744, "median_distance_angstrom": 2.055}}}, "notes_on_the_results": {"remarks": ["HSE06's highest filled and lowest empty levels at Γ, which may be a defect's, lie 2.70, 3.18, 2.83, 2.59 eV apart in the cells. It puts the six levels on each side of the gap 1.16 eV further apart, on average, than r²SCAN does.", "No Tauc gap is given, since the fitted line ends below the cells' lowest transitions.", "The cells' own indices are 1.949, 1.957, 1.930, 1.944, and those cells' mean density is 5.583 g/cm³."]}, "run_times": ["melt and quench on the learned potential PET-MAD-S 1.6 (with VASP's single points, to correct its pressure), 6 runs (97 to 102 atoms): 2,419 to 3,836 s each on 16 vCPUs (AMD EPYC, Intel Xeon).", "r²SCAN+rVV10 relaxation in VASP, 6 runs (97 to 102 atoms): 813 to 3,408 s each on 16 vCPUs (AMD EPYC, Intel Xeon).", "r²SCAN response to a field in VASP, 4 runs (100 to 102 atoms): 2,141 to 2,983 s each on 16 vCPUs (AMD EPYC).", "r²SCAN+rVV10 force constants in VASP, 4 runs (100 to 102 atoms): 1,217 to 1,606 s each on 16 vCPUs (AMD EPYC, Intel Xeon).", "r²SCAN+rVV10 elastic constants in VASP, 6 runs (97 to 102 atoms): 2,007 to 3,333 s each on 16 vCPUs (AMD EPYC, Intel Xeon).", "HSE06 levels in VASP, 4 runs (100 to 102 atoms): 287 to 467 s each on 16 vCPUs (AMD EPYC, Intel Xeon).", "r²SCAN optical spectrum in VASP, 4 runs (100 to 102 atoms): 1,392 to 2,362 s each on 16 vCPUs (AMD EPYC)."]}